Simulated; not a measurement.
{"defect": "Al in place of Hf", "place": "5.8 Å from the electrode's outer plane at interface 1, in the monoclinic HfO₂", "stack": "monoclinic HfO₂(010) between TiN(001) electrodes with 7.5 more O per nm²", "series": ["Al in place of the oxide's cation, in a stack of monoclinic HfO₂(010) between TiN(001) electrodes with 7.5 more O per nm², by its depth"], "model": "The clean cell has 304 atoms and an area of 107 Å², with sides of 10.6 and 10.7 Å. It repeats the electrode and the oxide with no vacuum, so it's a shorted capacitor with two interfaces, whose outer planes of metal are 21.9 Å apart. The electrode is 5 atomic planes of rock-salt TiN(001). It's strained by +2.5% and −3.0% in the plane, to fit the oxide, which has r²SCAN's lattice. The oxide has 8 O atoms beyond its formula for each interface. From interface 1 to 2, its planes of 8 cations have 16, 16, 16, 16, 16, 16, 16 and 16 O atoms before, between and after them. The learned potential PET-MAD annealed its faces from 2200 K, with springs that kept the electrode whole and the layers from mixing. r²SCAN took the lowest of 3 such stacks, tried 14 local disturbances on it (none of the last round lowered it by over 0.06 eV), and relaxed its atoms and period. It is one model, and a real interface has many structures.", "method": "Plane-wave PAW DFT, with waves that fade out about a cutoff of 510 eV and end at 561, a shifted 2×2×1 k-mesh and 0.2 eV of Gaussian smearing, extrapolated to none. The meta-GGA r²SCAN and the screened hybrid HSE06 each relaxed all the atoms, and the meta-GGA LAK is a single point on r²SCAN's structures. Each functional's last run had a search for lower electronic states, and a free spin unless a note says otherwise. A hybrid gives the oxide the widest gap of these, and is the least suited to the metal. The learned potential PET-MAD relaxed 14 starts at this site. r²SCAN relaxed 4 of the resulting forms, and then the lowest with its ions moved as for a higher and a lower charge. HSE06 began from r²SCAN's lowest, from any near rival of another charge, and with those moves if a level lay near the Fermi level. Before r²SCAN's lowest form was chosen, another learned potential relaxed 64 distortions of the best so far, which gave no new form to try. The lattice is the clean stack's. Every formation energy includes r²SCAN's step to a 4×4×1 mesh, which is +0.05 eV. The oxide's band edges are its bulk's in the same functional, lined up by the potential at its inner atoms. The cell is neutral, so any charge on the defect comes from the electrodes, whose Fermi level sets it. Every value is for this cell's 9.4 × 10¹³ defects per cm², with no correction to a lone defect. Inside the oxide that density favours smaller charges, lowers a positive defect's levels and raises a negative one's. No value has vibrations or temperature.", "known_errors": "Against 10 measured barriers for electrons, in stacks with stoichiometric interfaces, HSE06 was 1.34 eV off on average (42% of their size), mostly too low. That failed our check, as it did no better between like cases than predicting no change. Against 8 measured barriers for electrons, in stacks with oxidised interfaces, HSE06 was 0.80 eV off on average (25% of their size), mostly too low. That failed our check, as it did no better between like cases than predicting no change. A defect's shift of the barrier had the measured sign in 9 of 9 cases in HSE06, as a median over sites, though 7 of those medians were under 0.1 eV. No formation energy or size of a shift was checked. Where this model's barriers differ from a real gate's, a defect inside the oxide can take another charge there, and its energy differs by about its charge times that. In r²SCAN, doubling the cell's area (at one k-point) lowered the formation energies of charged defects inside the oxide by 0.07 to 0.21 eV in HfO₂ (four cases, averaging 3.5% of their mean size) and by 0.4 to 0.5 eV in SiO₂ (three, 23%). It moved two in amorphous Al₂O₃ by −0.1 and +0.7 eV, the second of which had rebuilt the small cell's glass, and two at an interface by up to 0.06 eV. A harder search, from other random starts, agreed within 0.02 eV in 22 of 23 sampled cases, and lowered one O vacancy in a glass by 1.4 eV (23%). Both used only PET-MAD. Further starts from another learned potential lowered 5 of 50 cases by over 0.1 eV, by a median of 0.4 eV (19%) and up to 4.8, and the method says whether this case had those. No search annealed, so a lower form can still be missed, above all in a glass.", "notes": ["In HSE06 the spins of far atoms differ from the clean stack's, which adds noise to that energy."], "conventions": "A formation energy exchanges atoms with fcc Al and hcp Hf. A solid element has its r²SCAN structure and no spin, and a hybrid's energy for a metal is a doubtful zero. Edges and peaks count from the Fermi level, and the near atoms' places from the defect, with z rising through the oxide from interface 1 to 2. The barrier runs from the Fermi level to the oxide's conduction edge, and HSE06's is for its own relaxed stack. The bands' shift fades towards a far electrode because the two are shorted. A peak is one in the density of Kohn–Sham states on the oxide's atoms near the defect, between −5 and +2.8 eV, and isn't a charge transition level. An orbital of both spins that lay wholly on those atoms would count as two states. The defect's charge state counts from the clean site, and is inferred from the count of electrons, the spin and the electrode's gain of Bader electrons, where those agree. Other charge states are given if they were found within 0.7 eV in r²SCAN, or 0.35 in HSE06. The electrode's gain is a tenth to four fifths of the charge, since the oxide's polarisation offsets part of it, and its outer layer can take part.", "the_site_in_the_clean_stack_in_r²SCAN": [{"atom": "Hf154", "bonds_angstrom": ["O 1.99", "O 2.04", "O 2.06", "O 2.07", "O 2.24", "O 2.26", "O 2.33"], "bader_charge": 2.71}], "formation_energy_eV": {"HSE06": 1.97, "LAK": 1.93, "r²SCAN": 2.08}, "inferred_charge_state": {"HSE06": "−1", "LAK": "−1", "r²SCAN": "−1"}, "electron_barrier_of_the_clean_interface_eV": {"HSE06": 2.16, "LAK": 2.04, "r²SCAN": 1.93}, "agreement_of_the_functionals": {"formation_energy": "the same sign in all, with a spread of 0.15 eV, or 8% of its mean size"}, "relaxed_structure": {"HSE06": {"bonds_angstrom": {"Al305": {"O162": 1.83, "O137": 1.85, "O165": 1.89, "O144": 1.92, "O170": 2.12}}, "largest_move_of_a_host_atom_angstrom": {"within 5 Å": 0.39, "beyond": 0.11}, "near_atoms_angstrom": {"Al305": [0.0, 0.0, 0.0], "O162": [-0.14, -1.58, 0.91], "O137": [1.09, -0.68, -1.33], "O165": [1.22, 0.95, 1.09], "O144": [-1.03, 1.17, -1.12], "O170": [-1.35, 0.89, 1.37], "O150": [-1.42, -1.35, -1.33], "O147": [1.71, 1.74, -1.52], "Hf158": [-1.79, -2.72, 0.18], "Hf180": [0.07, 2.29, 2.32], "Hf129": [0.31, -2.08, -2.58], "O173": [2.52, -1.61, 1.59], "Hf160": [-2.5, 2.28, 0.18], "Hf132": [-0.01, 2.14, -2.66], "O174": [-2.77, -1.62, 1.57], "Hf159": [2.72, 2.33, 0.17], "Hf134": [-2.55, -0.14, -2.52]}}, "r²SCAN": {"bonds_angstrom": {"Al305": {"O162": 1.83, "O137": 1.86, "O165": 1.9, "O144": 1.92, "O170": 2.08}}, "largest_move_of_a_host_atom_angstrom": {"within 5 Å": 0.4, "beyond": 0.1}}}, "other_minima_without_the_electronic_search": {"r²SCAN": [{"eV_higher": 0.96, "bonded_to": "four O"}, {"eV_higher": 4.61, "bonded_to": "six O"}]}, "electrons": {"HSE06": {"oxide_edges_nearest_the_defect_in_the_clean_stack_eV": {"valence": -3.52, "conduction": 2.16}, "those_edges_as_the_layer_of_defects_shifts_them_eV": {"valence": -3.36, "conduction": 2.33}, "peaks_that_it_adds_in_that_gap": "none found", "bader_electrons_gained_by_the_electrode": -0.37, "bader_charges": {"Al305": 2.59, "O162": -1.48, "O137": -1.46, "O165": -1.5, "O144": -1.5, "O170": -1.45}, "their_changes_from_the_clean_stack": {"O162": -0.11, "O137": -0.11, "O165": -0.09, "O144": -0.1, "O170": -0.04}, "spin_on_the_near_atoms_muB": 0.0, "shift_of_the_oxide's_bands_eV_by_distance_from_that_interface": {"5 Å": 0.16, "9 Å": 0.17, "12 Å": 0.14, "15 Å": 0.1, "18 Å": 0.06}}, "LAK": {"oxide_edges_nearest_the_defect_in_the_clean_stack_eV": {"valence": -2.76, "conduction": 2.04}, "those_edges_as_the_layer_of_defects_shifts_them_eV": {"valence": -2.62, "conduction": 2.18}, "peaks_that_it_adds_in_that_gap": "none found", "bader_electrons_gained_by_the_electrode": -0.35, "bader_charges": {"Al305": 2.6, "O162": -1.48, "O137": -1.47, "O165": -1.51, "O144": -1.5, "O170": -1.46}, "their_changes_from_the_clean_stack": {"O162": -0.11, "O137": -0.11, "O165": -0.09, "O144": -0.1, "O170": -0.04}, "spin_on_the_near_atoms_muB": 0.0, "shift_of_the_oxide's_bands_eV_by_distance_from_that_interface": {"5 Å": 0.14, "9 Å": 0.15, "12 Å": 0.12, "15 Å": 0.08, "18 Å": 0.04}}, "r²SCAN": {"oxide_edges_nearest_the_defect_in_the_clean_stack_eV": {"valence": -2.65, "conduction": 1.93}, "those_edges_as_the_layer_of_defects_shifts_them_eV": {"valence": -2.51, "conduction": 2.07}, "peaks_that_it_adds_in_that_gap": "none found", "bader_electrons_gained_by_the_electrode": -0.34, "bader_charges": {"Al305": 2.6, "O162": -1.46, "O137": -1.45, "O165": -1.49, "O144": -1.48, "O170": -1.44}, "their_changes_from_the_clean_stack": {"O162": -0.11, "O137": -0.12, "O165": -0.1, "O144": -0.1, "O170": -0.04}, "spin_on_the_near_atoms_muB": 0.0, "shift_of_the_oxide's_bands_eV_by_distance_from_that_interface": {"5 Å": 0.13, "9 Å": 0.15, "12 Å": 0.11, "15 Å": 0.07, "18 Å": 0.04}}}, "run_times": ["search of the defect's forms with the learned potential PET-MAD (304 atoms): 197 s on 16 vCPUs (AMD EPYC).", "relaxation with r²SCAN (304 atoms): 142 s on 16 vCPUs (AMD EPYC).", "single point with r²SCAN, 4 runs (304 atoms): 328 to 1,082 s each on 32 vCPUs (AMD EPYC, AMD EPYC 9755).", "relaxation with r²SCAN, 6 runs (304 atoms): 867 to 1,467 s each on 32 vCPUs (AMD EPYC 9755).", "relaxations with a learned potential, and not DFT (304 atoms): 13 s on one shared H100.", "single point with HSE06, 2 runs (304 atoms): 528 to 545 s each on one H200.", "relaxation with HSE06 (304 atoms): 57 s on one H200.", "run in the DFT code that needed a larger machine (304 atoms): 5,473 s on 60 vCPUs (AMD EPYC).", "relaxation with HSE06 (304 atoms): 1,519 s on one H100.", "single point with HSE06 (304 atoms): 367 s on one H100.", "single point with LAK, 2 runs (304 atoms): 719 to 2,097 s each on 32 vCPUs (AMD EPYC, AMD EPYC 9755)."]}